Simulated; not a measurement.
{"material": "amorphous SiO₂/largely crystalline HfO₂ with an oxide layer of 75% Sn and 25% Ti", "family": "dipole layers between amorphous silica and largely crystalline hafnia", "design": {"dopant": "Ti", "codopant": "Sn", "share": 75}, "added_cations_1e14_per_cm2": {"Sn": 5.44, "Ti": 1.81}, "method": "Learned potentials made this structure. NEP89 quenched the two films, and PET-MAD relaxed them, and then, with every mass set to 25 u, melted the middle of the stack at 5000 K, held it at 3200 K for 4.5 ps, cooled it to 1400 K in 9 ps and then to 100 K, and relaxed it. r²SCAN at 500 eV (PAW, Γ point, dipole correction) then relaxed it for up to 12 steps, towards 0.12 eV/Å. Atoms tagged 0 stayed where the potentials put them, and those tagged 2 moved as one body. The undoped stacks' and crystalline oxides' values were calculated beforehand in the DFT code, with the same PAW files. A threshold shift is the vacuum step of a blank, which is the same stack with a layer of HfO₂, less this stack's.", "check_against_measurements": "This method missed its check: for six elements, differences between mean shifts were 0.32 V off, where 0.25 was allowed and predicting no change gives 0.44. That supports a large change's direction, and not its size. The other quantities are unchecked. No measured shift was compared for Sn. Measured with Ti alone, in other stacks: about +0.25 V for 1 nm of its oxide (Maeng et al., Applied Physics Letters 96, 082905, 2010).", "limits": "There is no silicon channel, gate metal or fixed charge, and the layer was put at the interface by hand. The potentials have no explicit long-range electrostatics. PET-MAD's energies favour large dipoles more than r²SCAN's do, so it probably exaggerates differences between layers. The slab's free faces can set its gap. The melt's height is fixed by an assumed volume for each oxide, which the added thickness mostly repeats.", "note": "This is one small glass. Its step scatters from glass to glass by 0.6 to 1.2 V, depending on the layer, so only the mean of many is a prediction. A state's shares are as the DFT code divides it among the atoms, and another division would give other shares.", "zero_of_the_shifts": "The blank only adds HfO₂ to HfO₂, which should shift nothing, yet its vacuum step lies 0.26 ± 0.05 V from that of the stack with no layer, for an unknown cause. So the zero of these shifts is unsure by about that much, and those from the blank were mostly more negative than the measured ones. This layer's mean shift is negative from the blank and positive from the stack with no layer, so the calculation doesn't show which way it moves a threshold.", "threshold_shift_of_all_cells_V": {"mean": -0.177, "standard_error": 0.064, "cells": 120, "mean_from_the_stack_with_no_layer": 0.059}, "r2SCAN": {"vacuum_step_hafnia_less_silica_eV": -1.288, "slab_gap_eV": 2.58, "highest_filled_state_shares": {"Si": 0.0, "O": 0.95, "Hf": 0.05, "Ti": 0.0, "Sn": 0.0}, "lowest_empty_state_shares": {"Si": 0.02, "O": 0.43, "Hf": 0.01, "Ti": 0.28, "Sn": 0.25}, "threshold_shift_V": -0.544, "largest_force_left_eV_per_angstrom": 0.606, "dopants": {"Sn": {"effective_coordination_number": 4.64, "oxygen_bond_angstrom": 2.011, "share_of_its_oxygens_on_Si": 0.58, "share_of_its_oxygens_on_Hf": 0.29}, "Ti": {"effective_coordination_number": 4.05, "oxygen_bond_angstrom": 1.863, "share_of_its_oxygens_on_Si": 0.56, "share_of_its_oxygens_on_Hf": 0.33}}, "Si_O_Si_bridges": 40, "oxygens_on_one_Si": 17, "O_O_bonds": 0}, "structure_from_the_learned_potentials": {"cell_angstrom": [10.5, 10.5, 29.0], "elements": "Si O O O O Si O Si O O O O O O O O Si O O O O Si Si O Si Si Si Si O O O O O O O O O Si O O O Si Si O O O Si O Si Si Si Si O O Si O O O O O O O Si Si O O Si Si O Si O O Hf O O O Hf O O Hf O Hf Hf Hf O O O Hf Hf Hf O O O O O O O O O O O Hf O Hf Hf O O O Hf Hf O Hf O Hf O O O O O Hf Hf O O O O O Hf O O O O Hf Hf O Hf O O O O O O O Hf Hf Ti O Sn O O Sn O O O O O O O Sn O Sn Sn Sn O O O O Ti O", "tags": "111110011001101000000000011101110111111111001001100110110110101100000001212111111121211212121212122122221121111111212222212221112212211122221222111111111111111111111111", "positions_angstrom": [[5.214, 8.275, 13.805], [7.587, 10.488, 13.283], [2.088, 10.021, 12.412], [4.124, 5.52, 10.98], [4.005, 0.029, 10.324], [8.188, 0.898, 6.779], [1.486, 5.811, 5.131], [1.648, 9.09, 11.13], [1.43, 3.609, 13.94], [5.612, 6.841, 7.127], [10.018, 4.666, 8.39], [8.877, 3.777, 10.371], [9.296, 4.152, 14.097], [2.063, 1.444, 7.751], [8.68, 9.005, 10.392], [3.98, 1.221, 5.802], [5.26, 0.381, 6.373], [0.76, 6.857, 7.446], [5.217, 0.581, 7.973], [10.128, 4.132, 5.883], [8.543, 2.496, 7.106], [6.962, 6.324, 7.926], [1.515, 7.2, 6.04], [6.756, 0.891, 5.967], [4.861, 9.972, 9.081], [2.631, 6.136, 10.89], [9.515, 2.334, 10.783], [7.184, 1.33, 12.446], [9.312, 0.175, 5.805], [2.869, 2.548, 11.808], [8.863, 6.397, 10.951], [1.805, 5.195, 11.974], [3.102, 7.544, 6.253], [4.664, 9.64, 13.26], [5.687, 1.506, 11.979], [2.64, 7.766, 11.015], [6.256, 9.407, 9.675], [10.388, 2.958, 13.783], [1.437, 10.091, 9.857], [10.431, 1.674, 9.539], [6.916, 5.496, 9.341], [7.739, 3.775, 14.409], [1.259, 4.335, 5.844], [4.125, 8.691, 8.388], [1.766, 5.791, 9.571], [7.865, 5.227, 7.06], [2.407, 1.551, 6.12], [0.284, 8.284, 11.548], [6.151, 4.62, 16.294], [0.943, 5.465, 8.267], [9.067, 4.085, 7.139], [7.725, 9.154, 9.106], [7.493, 2.448, 13.584], [0.387, 9.993, 7.67], [9.205, 7.914, 11.488], [6.347, 8.134, 18.085], [1.448, 0.438, 5.424], [8.248, 1.406, 11.196], [3.718, 4.465, 13.565], [7.754, 7.709, 8.358], [10.358, 2.542, 12.195], [8.077, 10.421, 8.125], [7.931, 5.101, 10.58], [2.464, 3.849, 12.615], [0.643, 8.482, 5.487], [5.111, 9.277, 6.048], [0.287, 9.986, 6.046], [4.492, 8.036, 6.931], [2.027, 2.975, 5.387], [0.948, 0.635, 8.671], [1.867, 4.512, 7.347], [10.233, 1.812, 14.874], [8.504, 9.728, 22.331], [1.078, 4.423, 18.245], [4.623, 9.721, 23.817], [3.572, 4.457, 18.333], [10.215, 0.938, 19.663], [6.099, 2.769, 19.958], [10.092, 9.526, 14.905], [2.243, 6.144, 18.383], [4.802, 3.835, 15.976], [4.942, 8.006, 19.736], [0.669, 0.966, 23.428], [2.218, 9.675, 18.515], [7.388, 0.979, 22.048], [8.734, 6.245, 20.259], [8.737, 9.775, 20.183], [5.92, 0.974, 23.441], [7.515, 6.242, 18.468], [3.261, 6.212, 22.337], [3.553, 9.653, 20.098], [1.814, 9.714, 23.855], [3.83, 1.023, 18.115], [4.623, 6.215, 23.819], [3.505, 6.296, 20.165], [1.815, 6.211, 23.856], [9.842, 9.978, 18.083], [7.068, 6.227, 23.869], [1.818, 2.712, 23.855], [0.753, 6.246, 19.91], [4.673, 4.471, 21.854], [0.671, 7.964, 23.432], [4.669, 0.969, 21.856], [0.67, 4.464, 23.431], [2.26, 2.782, 18.624], [3.622, 1.496, 14.202], [4.626, 2.723, 23.81], [6.356, 6.212, 16.585], [7.669, 2.812, 18.444], [10.192, 8.026, 19.662], [2.423, 2.572, 16.486], [5.132, 0.973, 19.705], [6.04, 6.222, 19.856], [10.175, 4.511, 19.743], [9.916, 0.978, 21.844], [3.569, 2.682, 20.22], [9.92, 7.972, 21.848], [4.673, 7.963, 21.859], [9.873, 9.727, 23.802], [5.92, 4.474, 23.443], [8.506, 6.227, 22.337], [0.771, 2.73, 20.063], [7.391, 7.975, 22.051], [7.069, 2.725, 23.863], [7.066, 9.725, 23.861], [7.481, 3.587, 16.053], [4.926, 4.449, 19.749], [6.738, 0.995, 18.295], [2.142, 0.964, 22.04], [9.874, 6.222, 23.81], [8.77, 4.632, 18.29], [8.504, 2.728, 22.333], [3.259, 9.715, 22.338], [0.89, 9.693, 20.107], [7.704, 9.662, 18.313], [2.039, 10.032, 16.26], [9.918, 4.476, 21.848], [2.147, 7.962, 22.047], [7.391, 4.48, 22.053], [2.143, 4.463, 22.042], [8.744, 2.675, 20.174], [9.876, 2.724, 23.804], [5.922, 7.971, 23.446], [3.259, 2.715, 22.333], [8.157, 9.234, 14.371], [8.67, 8.065, 13.005], [5.343, 5.319, 12.586], [5.565, 7.231, 12.651], [1.331, 0.984, 18.373], [9.865, 0.497, 16.327], [4.897, 9.838, 16.372], [6.092, 9.701, 19.95], [6.963, 4.628, 11.773], [6.254, 4.314, 18.035], [4.219, 7.586, 14.953], [8.793, 7.747, 18.201], [9.358, 1.868, 17.796], [2.938, 4.239, 15.53], [2.316, 5.881, 16.322], [1.521, 8.779, 14.52], [3.863, 0.718, 12.267], [3.562, 0.867, 16.027], [1.226, 7.958, 18.202], [8.014, 10.092, 16.236], [6.53, 8.406, 14.833], [3.8, 7.873, 17.987], [5.116, 8.104, 16.497], [6.521, 4.879, 14.323]]}, "structure_after_r2SCAN": {"cell_angstrom": [10.5, 10.5, 29.0], "elements": "Si O O O O Si O Si O O O O O O O O Si O O O O Si Si O Si Si Si Si O O O O O O O O O Si O O O Si Si O O O Si O Si Si Si Si O O Si O O O O O O O Si Si O O Si Si O Si O O Hf O O O Hf O O Hf O Hf Hf Hf O O O Hf Hf Hf O O O O O O O O O O O Hf O Hf Hf O O O Hf Hf O Hf O Hf O O O O O Hf Hf O O O O O Hf O O O O Hf Hf O Hf O O O O O O O Hf Hf Ti O Sn O O Sn O O O O O O O Sn O Sn Sn Sn O O O O Ti O", "tags": "111110011001101000000000011101110111111111001001100110110110101100000001212111111121211212121212122122221121111111212222212221112212211122221222111111111111111111111111", "positions_angstrom": [[5.006, 8.453, 13.39], [7.472, 10.424, 13.002], [2.082, 9.894, 12.394], [4.136, 5.446, 10.805], [3.92, 0.157, 10.185], [8.188, 0.898, 6.779], [1.486, 5.811, 5.131], [1.634, 9.012, 11.055], [1.457, 3.661, 13.808], [5.612, 6.841, 7.127], [10.018, 4.666, 8.39], [8.794, 3.727, 10.22], [9.333, 4.172, 13.928], [2.063, 1.444, 7.751], [8.697, 8.989, 10.364], [3.98, 1.221, 5.802], [5.26, 0.381, 6.373], [0.76, 6.857, 7.446], [5.217, 0.581, 7.973], [10.128, 4.132, 5.883], [8.543, 2.496, 7.106], [6.962, 6.324, 7.926], [1.515, 7.2, 6.04], [6.756, 0.891, 5.967], [4.861, 9.972, 9.081], [2.682, 6.158, 10.808], [9.545, 2.36, 10.643], [7.233, 1.366, 12.254], [9.312, 0.175, 5.805], [2.9, 2.688, 11.649], [8.924, 6.35, 10.838], [1.875, 5.339, 11.98], [3.102, 7.544, 6.253], [4.871, 9.799, 12.624], [5.792, 1.79, 11.73], [2.72, 7.79, 10.912], [6.249, 9.424, 9.711], [10.451, 3.012, 13.585], [1.4, 10.115, 9.901], [10.448, 1.71, 9.431], [6.868, 5.509, 9.338], [7.791, 3.76, 14.216], [1.259, 4.335, 5.844], [4.125, 8.691, 8.388], [1.742, 5.788, 9.573], [7.865, 5.227, 7.06], [2.407, 1.551, 6.12], [0.316, 8.166, 11.463], [6.108, 4.632, 15.978], [0.943, 5.465, 8.267], [9.067, 4.085, 7.139], [7.714, 9.158, 9.095], [7.586, 2.372, 13.48], [0.387, 9.993, 7.67], [9.233, 7.854, 11.39], [6.346, 8.253, 17.633], [1.448, 0.438, 5.424], [8.356, 1.356, 11.084], [3.782, 4.479, 13.466], [7.754, 7.709, 8.358], [10.431, 2.657, 11.992], [8.077, 10.421, 8.125], [7.953, 5.089, 10.487], [2.487, 3.944, 12.536], [0.643, 8.482, 5.487], [5.111, 9.277, 6.048], [0.287, 9.986, 6.046], [4.492, 8.036, 6.931], [2.027, 2.975, 5.387], [0.948, 0.635, 8.671], [1.867, 4.512, 7.347], [10.298, 1.743, 14.532], [8.518, 9.88, 21.948], [1.111, 4.585, 17.872], [4.637, 9.873, 23.434], [3.598, 4.602, 17.878], [10.222, 1.089, 19.317], [6.142, 2.903, 19.579], [10.558, 9.446, 14.718], [2.244, 6.321, 18.066], [4.861, 3.589, 15.719], [4.968, 8.14, 19.401], [0.683, 1.119, 23.045], [2.257, 9.834, 18.229], [7.403, 1.131, 21.665], [8.721, 6.366, 19.847], [8.745, 9.932, 19.796], [5.934, 1.126, 23.058], [7.545, 6.333, 18.131], [3.275, 6.364, 21.954], [3.619, 9.817, 19.749], [1.828, 9.866, 23.472], [3.889, 1.234, 17.856], [4.637, 6.368, 23.436], [3.518, 6.435, 19.752], [1.829, 6.364, 23.472], [9.882, 10.039, 17.76], [7.082, 6.38, 23.486], [1.832, 2.865, 23.472], [0.75, 6.411, 19.53], [4.687, 4.624, 21.47], [0.685, 8.117, 23.049], [4.683, 1.121, 21.473], [0.684, 4.616, 23.048], [2.255, 2.92, 18.31], [3.548, 1.332, 13.935], [4.64, 2.876, 23.427], [5.974, 6.261, 16.192], [7.706, 2.916, 18.05], [10.206, 8.199, 19.278], [2.417, 2.676, 16.181], [5.217, 1.107, 19.403], [6.045, 6.369, 19.474], [10.182, 4.658, 19.37], [9.93, 1.131, 21.461], [3.602, 2.882, 19.845], [9.934, 8.125, 21.465], [4.687, 8.116, 21.476], [9.887, 9.88, 23.419], [5.934, 4.626, 23.06], [8.52, 6.38, 21.954], [0.788, 2.88, 19.702], [7.405, 8.128, 21.668], [7.083, 2.877, 23.48], [7.08, 9.878, 23.477], [7.503, 3.611, 15.842], [4.933, 4.573, 19.37], [6.757, 1.102, 17.892], [2.156, 1.116, 21.657], [9.888, 6.374, 23.427], [8.802, 4.755, 17.893], [8.518, 2.881, 21.949], [3.273, 9.867, 21.955], [0.915, 9.849, 19.768], [7.725, 9.786, 17.975], [2.311, 10.283, 16.033], [9.932, 4.628, 21.464], [2.161, 8.115, 21.664], [7.405, 4.633, 21.67], [2.157, 4.616, 21.659], [8.782, 2.812, 19.77], [9.891, 2.876, 23.421], [5.936, 8.124, 23.063], [3.273, 2.868, 21.95], [7.955, 9.181, 14.121], [8.655, 7.993, 12.905], [5.346, 5.271, 12.389], [5.295, 7.187, 12.486], [1.327, 1.122, 17.996], [10.027, 0.49, 16.02], [5.065, 10.045, 16.103], [6.162, 9.794, 19.544], [7.055, 4.648, 11.751], [6.285, 4.454, 17.702], [3.699, 8.243, 14.452], [8.76, 7.878, 17.825], [9.36, 1.896, 17.399], [3.033, 4.399, 15.468], [2.451, 6.148, 15.961], [1.985, 9.404, 14.29], [4.001, 0.978, 11.98], [3.832, 1.19, 15.845], [1.262, 8.134, 17.838], [8.179, 10.056, 15.786], [6.269, 8.422, 14.493], [3.8, 8.099, 17.639], [5.088, 8.291, 16.24], [6.515, 4.826, 14.154]]}, "run_times": ["melt and quench of 2 cells with the learned potential PET-MAD, 64 runs (168 atoms): 2,033 to 5,583 s each on 4 vCPUs (AMD EPYC, Intel Xeon).", "r²SCAN relaxation, 127 runs (168 atoms): 109 to 1,089 s each on 16 vCPUs (AMD EPYC, Intel Xeon).", "HSE06 single point, 3 runs (168 atoms): 490 to 1,494 s each on 16 vCPUs (AMD EPYC, Intel Xeon)."]}